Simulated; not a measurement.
{"formula": "Mg2Si2As3P", "space_group": "C2", "property": "point defect", "of": {"defect": "As on P's site"}, "method": {"name": "HSE06 supercell at one k-point, with the atoms held where r²SCAN left them after a search in PBEsol, and corrected for its size", "program": "VASP 6.6.1, with our DFT code for the band gap and the permittivities, and pydefect 0.10.1 for the correction"}, "notes": ["Charges from +2 to −2 were calculated, in a supercell of 48 atoms whose images lie 10.7 Å apart. There, at one mean-value k-point, away from Γ, VASP relaxed 15 defect structures with PBEsol, and then, with r²SCAN, the best at each charge that the defect held. A relaxation stops, often at its first step in the second functional, once it is predicted to gain under 4 meV more in the first or 8 meV in the second, and that gain is counted. One that runs out of steps may have up to 50 meV left. The size correction (after Kumagai and Oba) uses a static permittivity of 10.6 to 10.9 by axis.", "VASP then ran HSE06 on one of the defect's structures and on the perfect cell, with the atoms held. Those are the states that were stable in r²SCAN or might become so, and the hybrid hasn't tested any other charge. The valence-band top is the perfect cell's highest level, moved by r²SCAN's step from its k-point to the true top, and the gap of 1.8 eV is HSE06's by our DFT code.", "An electron that might trap itself beside it wasn't sought. Only the nearest neighbours are listed, so longer bonds may be left out.", "The remaining notes are on the crystal's structure and ground state.", "The gap in r²SCAN is typically 20 to 30% too narrow, by our tests."], "values": {"host_band_gap_eV": 1.84, "stable_charges": [0], "transition_levels": []}, "structure": {"cell": {"a": 12.021, "b": 5.885, "c": 5.848, "beta": 118.53}, "sites": [["Mg", "4c", 0.1212, 0, 0.8647], ["Si", "4c", 0.123, 0.4879, 0.3784], ["As", "2a", 0, 0.7034, 0], ["As", "4c", 0.2501, 0.7409, 0.7149], ["P", "2b", 0, 0.2853, 0.5]], "relaxed_in": "r²SCAN", "starting_structure": "a calculated one from the Open Quantum Materials Database"}, "ground_state": {"method": "r²SCAN", "program": "our DFT code", "energy_above_hull_meV_per_atom": 2, "magnetic_order": "none"}, "notes_on_the_results": {"notes": ["The defect is neutral at every Fermi level, with no level found in the gap. No positive state was found to be stable in the gap. No negative state was found to be stable in the gap.", "Counting from the valence-band top, the study from r²SCAN's energies, in the same gap, has no level in the gap.", "At a charge of 0, it has 2 Si at 2.35 Å and 2 Mg at 2.60 Å, where P had 2 Si at 2.26 Å and 2 Mg at 2.55 Å."], "on_the_method": {"known_error": "This sort of defect wasn't checked systematically, but donors' levels deeper than 0.1 eV were 0.3 eV from measured ones on average, and anion vacancies' 0.5 eV."}}, "run_times": {"this_property": ["Our DFT code, r²SCAN single point (8 atoms, 60 k-points): 12 s on 4 vCPUs (Intel Xeon Platinum 8259CL).", "Our DFT code, HSE06 single point with band energies (8 atoms, 60 k-points, bands at 4 k-points): 65 s on 16 vCPUs (AMD EPYC).", "Our DFT code, r²SCAN single point with band energies (8 atoms, 5×5×5 k-mesh, bands at 4 k-points): 11 s on 4 vCPUs (AMD EPYC).", "Our DFT code, r²SCAN DFPT Γ-point phonons, permittivity and Born charges with their ground state (8 atoms, 75 k-points, further k-points of its own for the field's response): 75 s on 4 vCPUs (Intel Xeon 6975P-C).", "pydefect, finite-size charge corrections, 12 runs: 2 s each on 4 vCPUs (AMD EPYC), summing to 24 s.", "Its runs, timed or not, include those on the perfect crystal, and the semilocal search for the defect's structures."]}}